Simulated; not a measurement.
{"formula": "Tl2TeO3", "space_group": "P2_1/c", "property": "point defect", "of": {"defect": "interstitial Tl"}, "method": {"name": "r²SCAN+rVV10 supercell at one k-point, searched from several starting structures in PBEsol, corrected for its size, and set against HSE06's band edges", "program": "VASP 6.6.1, with our DFT code for the band edges and the permittivity, and pydefect 0.10.1 for the correction"}, "notes": ["Charges from +1 to −1 were calculated, in a supercell of 48 atoms whose images lie 9.6 Å apart. There, at one mean-value k-point, away from Γ, VASP relaxed six defect structures with PBEsol, and then, with r²SCAN+rVV10, the best at each charge that the defect held. A relaxation stops, often at its first step in the second functional, once it is predicted to gain under 4 meV more in the first or 8 meV in the second, and that gain is counted. One that runs out of steps may have up to 50 meV left. The size correction (after Kumagai and Oba) uses a static permittivity of 17 to 20 by axis.", "Only its likeliest places were calculated, so a lower one may have been missed. Only the nearest neighbours are listed, so longer bonds may be left out.", "The remaining notes are on the crystal's structure and ground state.", "The gap in r²SCAN+rVV10 is typically 20 to 30% too narrow, by our tests."], "caution": "Some of these results are doubtful; see the notes after them.", "values": {"stable_charges": null, "transition_levels": null, "formation_energy_with_fermi_level_at_valence_band_top_eV": null, "formation_energy_with_fermi_level_in_mid_gap_eV": null}, "structure": {"cell": {"a": 8.877, "b": 4.824, "c": 11.693, "beta": 109.48}, "sites": [["Tl", "4e", 0.0044, 0.2348, 0.3854], ["Tl", "4e", 0.3079, 0.2305, 0.1884], ["Te", "4e", 0.3339, 0.7494, 0.4291], ["O", "4e", 0.1142, 0.7006, 0.3424], ["O", "4e", 0.3312, 0.1384, 0.4265], ["O", "4e", 0.4078, 0.6956, 0.2976]], "relaxed_in": "r²SCAN+rVV10", "starting_structure": "a calculated one from the Materials Cloud three-dimensional crystals database, as copied in the data set Massive Atomic Diversity"}, "ground_state": {"method": "r²SCAN+rVV10", "program": "our DFT code", "energy_above_hull_meV_per_atom": 0, "magnetic_order": "none"}, "notes_on_the_results": {"notes": ["The band edges are HSE06's, by our DFT code, 3.1 eV apart. Aligned by the mean electrostatic potential, HSE06's valence-band top lies 0.28 eV below r²SCAN+rVV10's, and its conduction-band bottom 0.22 eV above r²SCAN+rVV10's, whose gap is 2.60 eV with the supercell's settings. These values leave out spin–orbit coupling, which narrows the ground state's gap by 0.10 eV. Unless it is said below, a deep level stays put while those edges move, so its depth changes by that edge's shift.", "The defect's levels aren't settled, since at a charge of −1 the whole cell rearranged. Started from the same rearrangement, the perfect supercell gains nothing that matters in PBEsol, so the rearrangement is the defect's own, and reaches too far for this cell.", "The study goes on without counting those runs of the defect, so none of the numbers below is settled. That leaves no calculated state at a charge of −1, though one there may be stable. It may lie far lower, so any formation energy below may be far too high, and any charge beyond those that were calculated is a guess. As the Fermi level rises through the gap, the defect's charge goes from +1 to 0. (+1/0) is shallow: no deeper state of its electron was found, and a hydrogen-like model with a calculated band mass of 1.1 free-electron masses binds it by roughly 0.042 eV.", "At a charge of +1, it has 2 O at 2.32 to 2.56 Å, and one Tl atom has moved 0.8 Å away from it.", "Formation energy, not settled: 1.46 eV with the Fermi level in mid-gap (−0.08 eV at the valence-band top and 2.97 eV at the conduction-band bottom), under the conditions of growth that favour the defect most, with a chemical potential, counted from the element at 0 K, of −0.30 eV for Tl, in equilibrium with solid Tl₂Te from the Materials Project and solid Tl₆TeO₆ (structure by analogy). Under the conditions that favour it least, it costs 0.38 eV more. Where the energy is below zero, the defect would form until it had moved the Fermi level.", "At a charge of −1 at least one starting structure didn't settle, or rearranged the whole cell, and is left out.", "These further numbers aren't settled. A state at a charge of −1 isn't counted, since the whole cell rearranged. If it is counted, then by r²SCAN+rVV10's own states, at +1 and −1, (+1/−1) lies 0.43 eV below the conduction-band bottom."], "on_the_method": {"known_error": "This sort of defect wasn't checked systematically, but donors' levels deeper than 0.1 eV were 0.4 eV from measured ones on average, and anion vacancies' 0.6 eV; formation energies were 0.5 eV off for Schottky and Frenkel pairs, nearly all in halides, and a like calculation of neutral oxygen vacancies was 0.8 eV off."}}, "run_times": {"this_property": ["Our DFT code, r²SCAN single point (24 atoms, 18 k-points): 15 s on 4 vCPUs (AMD EPYC).", "Our DFT code, r²SCAN single point (24 atoms, 96 k-points): 14 s on 16 vCPUs (AMD EPYC).", "Our DFT code, r²SCAN single point with band energies, 4 runs (24 atoms, 18 k-points): from 8 s (bands at 15 k-points) to 21 s (bands at 74 k-points) on 16 vCPUs (AMD EPYC), summing to 54 s.", "Our DFT code, HSE06 single point with band energies (24 atoms, 18 k-points, bands at 2 k-points): 3.0 min on 16 vCPUs (AMD EPYC).", "Our DFT code, r²SCAN single point with band energies (24 atoms, 50 k-points, bands at 4 k-points): 27 s on 4 vCPUs (Intel Xeon Platinum 8175M).", "Our DFT code, r²SCAN DFPT Γ-point phonons, permittivity and Born charges with their ground state (24 atoms, 36 k-points, further k-points of its own for the field's response): 2.1 min on 16 vCPUs (Intel Xeon 6975P-C).", "pydefect, finite-size charge corrections, 7 runs: 2 to 3 s each on 4 vCPUs (AMD EPYC), summing to 18 s.", "Its runs, timed or not, include those on the perfect crystal, and any on an element, but not those behind its hull of competing phases."]}}